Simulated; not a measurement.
{"formula": "LiFe2F6", "space_group": "P4_2/mnm", "property": "relaxed structure and formation energy", "method": {"name": "r²SCAN+U (U = 2.5 eV on Fe)", "program": "dft", "known_error": "On oxides and halides with a U in our tests, it missed measured formation enthalpies by 0.03 eV per atom and volumes by 1% on average. Its competing phases and elements may have used one too. Put on one zero, their energies agreed within 0.13 meV per atom in nine of ten, but about one magnetic run in fifty ended in another state."}, "notes": ["A learned potential took the relaxation's first steps, and DFT finished it. No distortion of lower symmetry was looked for, except any that an order of spins or orbitals brings, so the crystal may be unstable against one.", "The hull is built from a list of measured and predicted phases of these elements, in the same method. Most of those were relaxed by a learned potential and then loosely by DFT, which in a few left the potential's cell as it was.", "The energies of the metals with a U, and of O₂, F₂ and Cl₂, each have a shift that is fitted to measured formation enthalpies.", "In our tests on fluorides of Cr and Co, the method favoured the metal's higher valence by about 0.2 eV per metal atom, which bears on the energy above the hull.", "A label such as F1 counts that element's sites, in the structure's order.", "The formation energy is relative to bcc Li, Fe's fitted energy and F₂'s fitted energy.", "A real form can lie above another if it is made at high pressure or temperature. DFT can also misrank two forms, as r²SCAN puts rutile above anatase, and hcp Co above bcc.", "In our tests on five chlorides and bromides, the gap in r²SCAN with a U was up to 1.5 eV too narrow. We have tested no fluoride, whose gap may be several eV too narrow.", "r²SCAN+U can choose the wrong magnetic order, or give one to a crystal that really has none."], "caution": "Some of these results are doubtful; see the notes after them.", "structure": {"cell": {"a": 4.67, "c": 9.103}, "sites": [["Li", "2a", 0, 0, 0], ["Fe", "4e", 0, 0, 0.3373], ["F", "4f", 0.2951, 0.2951, 0], ["F", "8j", 0.2984, 0.2984, 0.3308]], "relaxed_in": "r²SCAN+U (U = 2.5 eV on Fe)", "before_relaxation": {"source": "a calculated one from the Materials Project", "space_group": "P4_2/mnm", "cell": {"a": 4.651, "c": 9.067}, "sites": [["Li", "2a", 0, 0, 0], ["Fe", "4e", 0, 0, 0.3383], ["F", "4f", 0.2936, 0.2936, 0], ["F", "8j", 0.2983, 0.2983, 0.3316]]}}, "values": {"formation_energy_eV_per_atom": -2.724, "energy_above_hull_meV_per_atom": 14, "band_gap_eV": 0.33, "gap_is_direct": false, "least_direct_gap_eV": 0.35, "density_g_per_cm3": 3.89, "volume_Å3_per_atom": 11.03, "magnetic_order": "antiferromagnetic", "kind_of_order_is_decided_in_this_method": true, "net_moment_μB_per_formula_unit": 0.0, "dimensions_of_bonding": 3, "is_polar": false, "nearest_neighbours_Å": {"Li–F": 1.95, "Fe–F": 1.97}, "neighbours": {"Li": "6 F (2 at 1.95 and 4 at 2.04 Å) [LiF₆ octahedron, angles 82 to 98°]", "Fe": "6 F (2 at 1.97, 2 at 2.01 and 2 at 2.03 Å) [FeF₆ octahedron, angles 82 to 97°]", "F1": "1 Li at 1.95 Å and 2 Fe at 2.01 Å", "F2": "2 Fe at 1.97 and 2.03 Å and 1 Li at 2.04 Å"}, "shortest_distances_of_other_pairs_Å": {"Fe–Fe": 2.96, "Li–Fe": 3.07}, "lowest_mixture_of_other_formulas": [{"formula": "LiFeF4", "space_group": "Pbcn", "share_of_atoms": 0.667, "formation_energy_eV_per_atom": -2.828, "structure_is_from": "our own calculations"}, {"formula": "FeF2", "space_group": "P4_2/mnm", "share_of_atoms": 0.333, "formation_energy_eV_per_atom": -2.537, "structure_is_from": "the Materials Project"}], "energy_above_that_mixture_meV_per_atom": 7}, "measured": ["Measured at an unlisted temperature, in space group P4_2nm: a = 4.679 Å and c = 9.324 Å (Fourquet et al., Journal of Solid State Chemistry, 1988; COD 1000239). The relaxed volume is 2.8% smaller. The relaxed crystal is more symmetric than the measured one: its cell's shape differs by strains of up to 1.5%, and its atoms are displaced by up to 0.12 Å.", "The measured magnetic order is antiferromagnetic, by neutron diffraction, on a powder, at low temperature, for the crystal whose published structure has space group P4_2nm (quoted by Lin et al., arXiv:1711.06981, 2017).", "The measured Néel temperature is 105 K, by neutron diffraction, on a powder, for the crystal whose published structure has space group P4_2nm (quoted by Lin et al., arXiv:1711.06981, 2017).", "A real order can be non-collinear, or repeat over a longer distance than any of the few arrangements that are calculated.", "Measured on LiFe2F6 (P42nm): volume 11.34 Å³/atom (diffraction)."], "notes_on_the_results": {"notes": ["Through its 6 F, Li shares edges with 2 Fe, and corners with 8 Fe. Through its 6 F, Fe shares edges with 1 Li and 1 Fe, and corners with 4 Li and 4 Fe (Fe–F–Fe 133°).", "The crystal lies 14 meV per atom above another structure of this formula, a measured one (COD 1000239) in space group P4_2nm. That structure has a formation energy of −2.737 eV per atom and 11.3 Å³ per atom, and is listed with 18 atoms in its primitive cell. On its own mesh of k-points, that structure's gap is 1.0 eV in r²SCAN+U (a full calculation may find another magnetic order, and a gap that differs by about 1 eV).", "The relaxed crystal is itself among the listed phases, one from the Materials Project, and the Materials Project or the COD lists a sample in its space group.", "Occupations of the d shells' natural orbitals, out of 1 for each spin, with U = 2.5 eV on Fe: Fe, majority 1.00 × 3, 0.99 × 2 and minority 0.53, 0.14, 0.12, 0.05 × 2.", "The electrons with a U may settle in several states, and this is the lowest that a search found in this cell.", "The band gap is indirect, from A to a point near k = (0.2, 0.19, 0.5). The least direct gap lies at A. Here k is in the reciprocal axes of the conventional cell."]}, "run_times": {"relaxation_and_ground_state": ["The learned potential PET-OMat, first guess at the structure, which DFT may not use (18 atoms): 10 s on 4 vCPUs (AMD EPYC).", "r²SCAN+U single point, 15 runs (18 atoms): from 12 s (32 k-points, spin-polarised, light settings) to 2.2 min (100 k-points, spin-polarised, light settings) on 4 vCPUs (AMD EPYC), summing to 9.7 min.", "r²SCAN+U single point, 10 runs (spin-polarised): from 11 s (18 atoms, 192 k-points) to 29 s (36 atoms, 64 k-points, light settings) on 16 vCPUs (AMD EPYC), summing to 2.9 min.", "r²SCAN+U search for the lowest filling of the orbitals, 2 runs (18 atoms, 18 k-points, spin-polarised, light settings): 9 s to 2.6 min each on 4 vCPUs (AMD EPYC).", "r²SCAN+U relaxation, 3 runs (18 atoms, spin-polarised): from 15 s (100 k-points, 6 steps) to 39 s (192 k-points, 7 steps) on 16 vCPUs (AMD EPYC), summing to 73 s.", "r²SCAN+U single point with band energies, 2 runs (18 atoms, 192 k-points, spin-polarised): 16 s (bands at 29 k-points) and 22 s (bands at 104 k-points) on 16 vCPUs (AMD EPYC).", "Together these used 2.1 vCPU-hours."]}}